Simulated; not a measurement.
{"formula": "HfNb8", "space_group": "C2/m", "property": "optical response and colour of a metal", "method": {"name": "r²SCAN", "program": "dft", "known_error": "In our tests on 21 metals, its reflectance near 633 nm missed the measured one by 4 percentage points in the median, but by 19 to 28 in copper, TiN and AuAl₂, and in an earlier test by 38 in VN."}, "notes": ["The spectrum is that of independent particles, without local fields or spin–orbit coupling. The free electrons' damping isn't calculated, but taken as 0.1 eV. The transitions between bands are smeared by 0.1 eV, and their lifetimes, which would smooth peaks and dips, are left out.", "A reflectance is a flat surface's at normal incidence, and the colour is that of its mirror reflection in daylight. They and ε are means over polarisations. The film is free-standing and has that mean ε, and the sunlight is AM1.5G. The sphere is far smaller than the wavelength, and a value for a range is a mean over photon energy.", "The lowest plasmon is taken as the first energy at which ε₁ rises through zero with an ε₂ under 2, or under 5 if that zero is sharp. The strongest peak of energy loss can lie far higher. Over 8 eV ε₁ often grazes zero, so the plasmon can be many eV wide, and another zero could have counted. Its energy hasn't been tested against measurement."], "values": {"unscreened_plasma_energy_of_free_electrons_eV": 5.71, "least_unscreened_plasma_energy_over_polarisations_eV": 4.87, "polarisation_of_plasmon_and_onset": "in the direction in which the crystal conducts best", "lowest_plasmon_eV": 10.31, "interband_onset_eV": null, "reflectance_percent": {"450 nm": 54, "550 nm": 52, "633 nm": 56, "650 nm": 59}, "permittivity_at_633_nm": {"ε1": -4.8, "ε2": 15}, "interband_ε2": {"0.5 eV": 145, "0.75 eV": 61, "1 eV": 29, "1.25 eV": 20, "1.5 eV": 18, "2 eV": 15, "3 eV": 18, "5 eV": 17}, "plasmonic_quality_−ε1/ε2_at_633_nm": 0.31, "colour_CIELAB": {"L*": 78, "a*": 3, "b*": -1, "C*": 3}, "sunlight_absorbed_by_an_opaque_piece_percent": 31, "daylight_through_a_10_nm_film_percent": 25, "width_of_hyperbolic_range_eV": 0.0, "absorption_of_a_small_sphere_in_water_um2_per_um3": {"400 to 700 nm": 14, "700 to 1350 nm": 3.7}, "mean_interband_ε2_from_800_to_2500_nm": 45}, "structure": {"cell": {"a": 10.522, "b": 3.324, "c": 10.025, "beta": 108.67}, "sites": [["Hf", "2a", 0, 0, 0], ["Nb", "4i", 0.002, 0, 0.3317], ["Nb", "4i", 0.325, 0, 0.1159], ["Nb", "4i", 0.3273, 0, 0.7663], ["Nb", "4i", 0.3372, 0, 0.4469]], "relaxed_in": "r²SCAN", "starting_structure": "a guess, made by putting other elements into another crystal's structure, and relaxing or resizing it with learned potentials"}, "ground_state": {"method": "r²SCAN", "program": "dft", "energy_above_hull_meV_per_atom": 20, "magnetic_order": "none"}, "notes_on_the_results": {"notes": ["The free electrons' plasma energy is 5.71 eV (6.8 along b, 5.2 at 15° from c and 4.9 at 33° from a). The plasmon is given for light polarised in the direction in which the crystal conducts best. That polarisation's ε₁ first rises through zero at 2.30 eV, but with an ε₂ of 18 that is too damped to count as a plasmon. The lowest zero that is sharp, or has little loss, is the plasmon at 10.31 eV.", "Up to 8 eV, the mean ε₂ of the transitions between bands has local peaks of 19 at 2.6 eV and 22 at 4.7 eV. For light polarised in the direction in which the crystal conducts best, the ε₂ of the transitions between bands is already over 1 at 0.3 eV, the lowest energy that is looked at, so no onset is given. A clear window, in which it stays under 1 just above the plasmon, is looked for only where the plasmon lies under 5 eV.", "Between 0.5 and 5 eV, a small sphere of it in water absorbs with its most prominent peak at 4.08 eV, where its cross-section for each volume is 27 μm² per μm³ and ε is 0.33 + 15i for the polarisation that absorbs most. The sphere's plasmon needs ε₁ near −3.5 and a small ε₂.", "From 2.23 eV to 2.56 eV, ε₁ is negative for one polarisation and positive for another, and that is the widest of several such stretches. But to count as hyperbolic it has to be larger in size than ε₂ in both, and no such range is 0.05 eV wide. Within that stretch it comes nearest at 2.50 eV, where ε is −0.51 + 19i at 14° from a and 0.55 + 20i at 33° from c."]}, "run_times": {"this_property": ["r²SCAN single point with independent-particle optics (9 atoms, 432 k-points, 162 bands, k·p interpolation between the k-points): 78 s on 16 vCPUs (AMD EPYC)."]}}